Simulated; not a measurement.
{"formula": "CaZrSe3", "space_group": "Pnma", "property": "Bader charges", "method": {"name": "r²SCAN+rVV10, with Bader's analysis of the density", "program": "our DFT code", "known_error": "In our tests on over 100 crystals, our DFT code's and VASP's mean charges of an element differed by 0.01 e in the median, and by about 0.3 e at most, in perchlorates, where our DFT code's match a calculation with all the electrons."}, "notes": ["Sites are numbered by element in the order of the structure's list, and are given only where an element's atoms differ by 0.05 e or more.", "A Bader charge is not an oxidation state: in a salt it's usually smaller, and in an alloy it also counts how the atoms share the space.", "Our own script averages the atoms' charges, and gives any maximum of the density on a bond between two like atoms of a non-metal or metalloid to those atoms."], "caution": "The crystal's structure or ground state is in some doubt; see the notes after the results.", "structure": {"cell": {"a": 8.746, "b": 3.864, "c": 14.565}, "sites": [["Ca", "4c", 0.101, 0.25, 0.201], ["Zr", "4c", 0.3068, 0.25, 0.9545], ["Se", "4c", 0.0023, 0.25, 0.3945], ["Se", "4c", 0.1749, 0.25, 0.7934], ["Se", "4c", 0.3419, 0.25, 0.543]], "relaxed_in": "r²SCAN+rVV10", "starting_structure": "a calculated one from the Alexandria database"}, "values": {"mean_charges_e": {"Ca": 1.53, "Zr": 2.05, "Se": -1.19}, "charges_of_unlike_sites_e": {"Se1": -1.14, "Se2": -1.27, "Se3": -1.17}, "mean_basin_volumes_Å3": {"Ca": 14.2, "Zr": 13.4, "Se": 31.8}}, "ground_state": {"method": "r²SCAN+rVV10", "program": "our DFT code", "energy_above_hull_meV_per_atom": 65, "magnetic_order": "none"}, "notes_on_the_results": {"notes": ["The remaining notes are on the crystal's structure and ground state.", "In r²SCAN+rVV10, a gap as narrow as this crystal's is often half the real one, or less."]}, "run_times": {"this_property": ["Our DFT code, r²SCAN+rVV10 single point with Bader charges (20 atoms, 84 k-points): 28 s on 16 vCPUs (Intel Xeon)."]}}